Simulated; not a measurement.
{"fragment": "Ni(PF3)4", "formula": "NiP4F12", "covered_by": "Al(CH3)*, 8 in the cell, or 4.9 a nm²", "face": "NiAl(110)", "about": "Part of a network of reactions for the thermal atomic layer deposition of NiAl on itself. The slab was cut from the crystal at rev-vdW-DF2's lattice (a = 2.881 Å), and is 6.2 Å thick, with its lowest 50% of atoms held and Al and Ni outermost. In rev-vdW-DF2 it had the lowest surface energy of 8 endings of 5 low-index faces that aren't polar, each in its smallest cell, at chemical potentials midway between those of the film's equilibria with its two neighbouring solids. In rev-vdW-DF2's tests of this slab with Cl, CO and an adatom, a finer k-mesh than the energies' moved an energy of adsorption by up to 0.02 eV (1.2%), a wider cell (where the site was the same) by 0.01 eV (1.1%), and more held layers by 0.04 eV (2.9%), where the percentages are of those energies' mean size.", "method": "Plane-wave PAW DFT in our DFT code. rev-vdW-DF2 made the structures and vibrations, from starts that learned potentials proposed, and r²SCAN+rVV10, optB88-vdW and RPBE are single points on those structures. optB88-vdW is close kin to rev-vdW-DF2, so their agreement shows little. RPBE has no dispersion, so it binds large fragments too weakly, to the slab and to each other. A star marks what is adsorbed. Energies are electronic, with no zero-point energy unless they say so. PET-MAD ran with D3 dispersion. The slab is Al56Ni56, with its lowest 56 atoms held, in a cell of 1.64 nm² by 27.5 Å, with a dipole correction. Its k-mesh is 2×2 shifted for structures and 3×3 for energies, which are extrapolated from a Gaussian smearing of 0.2 eV. Each energy had a search for lower electronic states. rev-vdW-DF2's also tested for a magnet, and the other methods have spin only where it found one. In a bond or a structure the slab's atoms are marked (s) and the layer's (l), and z is from the slab's highest atom under the layer alone. Atoms count as bonded within 1.22 times the sum of their covalent radii plus 0.1 Å, and hollows of different stacking aren't told apart. Wavenumbers are with the slab held still, so by the reduced mass the stretch of a bond to one of its atoms is too low, by up to about half where that atom is much the lighter. The layer is held still too, so the stretch of a heavy atom's bond to one of its light atoms can be several times too low. The layer's copies are spectators, and whatever the equation names is added to them. Every structure has that same count, which stay whole on the slab but are arranged anew, and its energy is taken against the layer alone, as its own search arranged it, which needn't be the lowest way. What is added can squeeze the spectators into the rest of a small cell, which can cost more than on a wide face at this coverage. Only a metal atom that is added, bare or in a complex, may bond to spectators, and not if one of its ligands is their like. Any other bond to one counts as another species, and so as another step. Whether such a layer would form, or last at a process's temperature, isn't tested here.", "the_layer_alone_in_rev-vdW-DF2": {"copies_by_their_bonds": {"Al to 2 Al and 2 Ni": 8}}, "known_errors": ["Against 9 binding energies of H, O and small molecules on Ru, Rh and Ir, derived from measurements, the mean absolute error was 0.33 eV (29% of the mean size) in rev-vdW-DF2, 0.49 (43%) in r²SCAN+rVV10, 0.33 (29%) in optB88-vdW and 0.29 (25%) in RPBE. In rev-vdW-DF2, all of them were too strong. RPBE's error is mostly that of NH₃ and two alkanes, which it binds too weakly or not at all. In rev-vdW-DF2, 7 differences between them of over 0.2 eV (0.61 on average) were 25% off, and 100% had the right sign. So rev-vdW-DF2 missed our pass mark (0.2 eV and 25%, with differences under 50% off and 85% right in sign). Trends between faces are barely tested. No measured case had a halogen, a precursor or a large ligand, or was on Mo or a compound.", "In all 26 whole reactions that were checked against tabulated enthalpies (of metal halides, carbonyls and RuO₄), all four methods put the way from the gaseous precursor to the film too far uphill, by a mean 1.6 to 1.9 eV a molecule (47% to 57% of the mean size). Their spread doesn't show this error, and how it's shared among the steps is unknown.", "That check is of clean faces. Among spectators only two values were checked, water's binding among O on Ru and CO's barrier to burning among O on Rh (with 0.44 of a layer, against the measured 0.5), and the mean absolute error was 0.18 eV (20% of the mean size) in rev-vdW-DF2, 0.33 (37%) in r²SCAN+rVV10, 0.18 (21%) in optB88-vdW and 0.27 (30%) in RPBE. These are too few for a pass.", "A lower arrangement may exist. A fragment that is no step's reactant has seldom had such a start.", "Of 161 random states and tops on covered faces, a search twice as long from another seed found one lower by over 0.1 eV for 29 (18%), by 1.12 eV at most, and only a higher one for 25. It found one for 1 of the 2 that had none.", "In 14 random cases with no spin in the narrower cells, VASP's r²SCAN+rVV10 gave the saddles' heights over their two ends within 0.008 eV of this program's on average (1.0% of their mean size), and 0.04 eV at worst."], "search": "The learned potential PET-MAD relaxed 56 starts, and then 32 changes to the lowest. The starts brought the free molecule down onto the layer or into a hole in it, or took its poses from the clean face, so a lower form may lie behind a barrier. Some were set aside, as it bonded to a spectator (2 starts). Another learned potential relaxed the lowest again. DFT relaxed 4 of the proposed structures.", "reaction": "Ni(PF3)4(g) → Ni(PF3)4*", "its_energy_eV": {"covered": {"rev-vdW-DF2": -0.64, "r²SCAN+rVV10": -0.74, "optB88-vdW": -0.96, "RPBE": 0.56, "range": "1.52 eV, 210% of their mean size (0.32 eV without RPBE)", "signs": "differ, but only by RPBE's"}, "clean": {"rev-vdW-DF2": -0.45, "r²SCAN+rVV10": -0.52, "optB88-vdW": -0.63, "RPBE": 0.18}}, "rise_from_the_clean_face_eV": {"rev-vdW-DF2": -0.2, "r²SCAN+rVV10": -0.23, "optB88-vdW": -0.32, "RPBE": 0.38, "range": "0.70 eV, 248% of their mean size (0.12 eV without RPBE)", "signs": "differ, but only by RPBE's"}, "in_rev-vdW-DF2": {"bonded": "it lies clear of the slab", "bonded_on_the_clean_face": "no bond to the slab", "bonds_to_the_slab_Å": "none, and the nearest contact is 3.43 Å", "own_bonds_Å": {"Ni1–P3": 2.1, "F2–P3": 1.58, "P3–F4": 1.58, "P3–F5": 1.58, "Ni1–P7": 2.1, "F6–P7": 1.58, "P7–F8": 1.58, "P7–F9": 1.58, "Ni1–P11": 2.1, "F10–P11": 1.58, "P11–F12": 1.58, "P11–F13": 1.58, "Ni1–P15": 2.1, "F14–P15": 1.58, "P15–F16": 1.58, "P15–F17": 1.58}, "bader_charge_e": -0.12, "bader_charges_e": {"Ni1": -0.01, "F2": -0.79, "P3": 2.37, "F4": -0.79, "F5": -0.8, "F6": -0.79, "P7": 2.37, "F8": -0.8, "F9": -0.79, "F10": -0.8, "P11": 2.37, "F12": -0.81, "F13": -0.81, "F14": -0.81, "P15": 2.37, "F16": -0.8, "F17": -0.81}, "work_function_eV": {"the_layer_alone": 4.13, "with_it": 4.21}, "wavenumbers_cm-1": "15 18 18 27 28 32 36 37 40 42 49 54 57 61 67 153 154 155 189 203 203 204 205 206 311 312 317 334 337 340 351 357 358 360 362 478 482 484 497 790 800 801 814 816 818 826 830 833 837 851 896", "to_the_nearest_spectators_Å": ["F16–H(l) 2.74", "F10–H(l) 2.78", "F13–H(l) 2.96"], "structure_Å": "Ni1 0.00 0.00 5.56; F2 2.19 -2.02 6.71; P3 0.67 -1.58 6.77; F4 0.55 -1.45 8.34; F5 0.01 -3.00 6.62; F6 -2.19 2.03 6.68; P7 -0.68 1.58 6.76; F8 -0.01 3.01 6.62; F9 -0.57 1.45 8.33; F10 2.92 1.13 5.09; P11 1.59 0.67 4.37; F12 2.24 -0.30 3.31; F13 1.40 1.94 3.45; F14 -2.24 0.29 3.31; P15 -1.59 -0.68 4.37; F16 -2.92 -1.13 5.09; F17 -1.40 -1.95 3.46; H(l) -4.60 -2.81 3.72; H(l) 4.64 2.83 3.73; H(l) 0.90 4.77 4.19"}, "run_times": ["a search for a fragment's layers with the learned potential PET-MAD (212 atoms): 3,991 s on 16 vCPUs (AMD EPYC).", "anneals by molecular dynamics, and relaxations with a learned potential, and not DFT (152 atoms): 133 s on one shared H100.", "relaxations with a learned potential, and not DFT, 2 runs (152 to 169 atoms): 2 to 3 s each on one shared H100.", "rev-vdW-DF2 relaxation of a slab in our DFT code, 8 runs (152 to 169 atoms): 298 to 1,719 s each on 16 vCPUs (AMD EPYC, Intel Xeon).", "rev-vdW-DF2 single point on a slab in our DFT code, with a search for lower electronic states, 4 runs (152 to 169 atoms): 59 to 1,043 s each on 16 vCPUs (AMD EPYC, Intel Xeon).", "a search for a fragment's poses with the learned potential PET-MAD (129 atoms): 762 s on 16 vCPUs (AMD EPYC).", "a search for a fragment's poses among spectators with the learned potential PET-MAD (169 atoms): 795 s on 16 vCPUs (AMD EPYC).", "r²SCAN+rVV10 single point on a slab in our DFT code, with a search for lower electronic states, 2 runs (152 to 169 atoms): 398 to 956 s each on 16 vCPUs (Intel Xeon).", "optB88-vdW single point on a slab in our DFT code, with a search for lower electronic states, 2 runs (152 to 169 atoms): 127 to 196 s each on 16 vCPUs (AMD EPYC, Intel Xeon).", "RPBE single point on a slab in our DFT code, with a search for lower electronic states, 2 runs (152 to 169 atoms): 79 to 322 s each on 16 vCPUs (AMD EPYC, Intel Xeon).", "rev-vdW-DF2 force constants of an adsorbate by finite differences in our DFT code, 3 runs (169 atoms): 1,129 to 2,246 s each on 16 vCPUs (Intel Xeon)."]}